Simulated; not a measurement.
{"film": "amorphous In–Ga–Zn oxide (In:Ga:Zn = 4:1:1)", "defect": "an oxygen vacancy", "method": "Plane-wave PAW DFT in VASP 6.6.1, with the potentials In_d, Ga_d_GW, Zn, O and H, at 450 eV, in a periodic amorphous cell of about 72 metal atoms, made self-consistent at the one k-point (¼, ¼, ¼). Each run begins with a rough one in PBEsol, which in a charged cell gives a BRMIX warning, as it starts from neutral atoms. Every run is a single point at a structure that r²SCAN relaxed in our DFT code, in a cell that a learned potential had quenched. A defect's structure is a minimum from a search about one site. It needn't be the lowest there, nor its charge the stable one. The cell has one defect for about 100 O, and a uniform background cancels any charge. Its O are matched to the perfect film's by the least movement, which also names any vacant site, and a distance from the defect is from the nearest of that site and its H. r²SCAN and LAK are meta-GGAs, and HSE06 is a screened hybrid. A shift is a core electron's binding energy, as XPS sees it, less its element's mean in the perfect cell. An initial-state shift has no hole, and is that of the depth of r²SCAN's 1s level, for the metals too. A shift with the hole comes from the cost in total energy of taking an electron from one atom's O 1s, In 3d, Ga 2p or Zn 2p shell and out of the cell, while the valence electrons relax, without spin, and the atoms and the other core electrons are held. That cost less the 1s level's depth is set against its mean over eight O, or two atoms of that metal, drawn at random from the perfect cell, and the difference is added to the initial-state shift. A defect's cell is aligned with the perfect one on the levels of the half of the atoms that lie furthest from the defect. The atoms described are any hydroxyl's O, the nearest metal to any H on metal and, where electrons are trapped, the nearby metal or pair of metals whose spheres gain most s electrons in r²SCAN. Beside an H, those must also match the metals that hold the electrons in our DFT code. If that leaves no O or no metal, the most changed one is added, which is that within 4 Å whose 1s level the defect moves most, up or down. In, Ga and Zn count as bonded to O within 2.65, 2.35 and 2.5 Å, and to H within 2.45, 2.2 and 2.25, and H to O within 1.3.", "film's_making": "The film is modelled by 7 cubic, periodic and stoichiometric cells of 174 atoms, with no surface and no hydrogen of their own. A learned potential cooled each from a melt, at 10 K/ps from 1,900 to 700 K, at no pressure. 1 more of this film's cells was dropped for beginning to crystallise. r²SCAN relaxed the cells to zero pressure, though a cube keeps a shear stress of about 1 GPa, and aged them: it put a vacancy (neutral, and +2) or a proton at each O, or a hydride beside each metal atom, relaxed, undid that and relaxed again, and kept any form that was over 0.04 eV lower with no O–O or metal–metal bond. A wider search can still find lower ones. A sputtered or ALD film isn't made so, and its structure may differ.", "known_errors": "An initial-state shift can have the wrong sign beside a defect: in our first 450 or so defects, r²SCAN's hole added 0.4 to 1.0 eV at a hydroxyl, and took 0.3 to 1.0 eV from a metal with trapped electrons, 0.2 ± 0.1 from a hydride's metal and 0.1 ± 0.2 from an O beside a vacancy. Beside a charged defect that was alone, with no free carriers, the shifts would be roughly 0.2 eV higher for each positive charge and lower for each negative one, which can be 100% of them, and that isn't added. The few drawn atoms leave the zero of the shifts with a hole unsure by about 0.04 eV, or 8% of a shift of 0.5 eV. In five defects' cells, a cutoff of 600 eV or four k-points moved r²SCAN's shifts by at most 0.01 eV, or 2% of their mean size. Between gases, such shifts were within about 5% of those of PySCF with all electrons, though each metal had only two or three gases. No larger cell was tried, and no second code has repeated a film.", "lab_check": "Against hydroxyls' measured O 1s shifts in eight crystalline hydroxides and oxyhydroxides, r²SCAN's were 14% (0.16 eV) off on average, mostly too small, which passes our bar of 25%. LAK's and HSE06's were 12% off. In amorphous InGaZnO₄, ZnGa₂O₄ and ZnAl₂O₄, seven separations of O 1s from a metal's line, less the same in that metal's own oxide, were 92% (0.23 eV) off in r²SCAN, which misses that bar, though the sources themselves scatter by 0.1 to 0.3 eV. The shifts of metal–metal bonds in GaSe and InSe had the right sign and were 33% too small, but are too few for a test. No shift at a vacancy or a hydride was checked.", "series": "XPS shifts: oxygen vacancies in amorphous In–Ga–Zn oxide (In:Ga:Zn = 4:1:1)", "cell": {"name": "cell 6, site 143", "atoms_with_no_defect": "In48 Ga12 Zn12 O102", "side_Å": 13.17, "film's_density_g/cm³": 6.37}, "charge": "0", "metals_about_the_vacant_site_in_the_perfect_film": "In3Zn2", "atoms_within_4_Å_of_the_defect_or_described_below,_by_their_numbers_in_this_cell,_xyz_in_Å": "the vacant site: 0.00 0.00 0.00; In 1: -1.34 0.51 -0.52; In 30: 0.91 -1.43 1.57; In 44: 0.51 2.04 1.13; Zn 65: 2.08 -0.11 -1.18; Zn 69: -0.64 -2.13 -1.15; O 147: 1.95 1.82 -0.47; O 78: 1.27 0.52 2.34; O 77: 0.90 -1.47 -2.15; O 143: -2.00 -0.91 -1.98; O 72: -0.20 -2.91 0.58; O 107: 2.64 -1.41 0.22; O 132: -0.82 2.86 -0.39; O 155: 0.12 1.25 -3.01; O 161: -0.82 -1.27 3.09; O 94: -3.18 1.34 0.05; O 90: -1.12 2.14 2.58; In 11: 0.79 2.94 -1.93; In 33: -0.53 -0.70 -3.65; In 26: -0.35 0.61 3.91; Ga 59: -2.89 2.03 1.86", "about_this_form": ["In r²SCAN this form's highest filled level lies 0.3 to 0.7 eV under the conduction edge. "], "atoms": [{"line": "O 1s of atom 78", "is": "the most changed O within 4 Å", "neighbours_(and_how_many_O_each_metal_has)": "In at 2.09 Å (5 O), In at 2.10 Å (5 O), In at 2.13 Å (5 O), In at 2.26 Å (5 O)", "from_the_defect_Å": 2.72, "in_the_perfect_film": "In at 2.06 Å (5 O), In at 2.10 Å (6 O), In at 2.15 Å (6 O), In at 2.23 Å (5 O)", "moved_from_there_Å": 0.1, "initial-state_shift_in_r²SCAN_eV": 0.69, "of_which_the_change_from_the_perfect_film_eV": 0.34, "shift_with_the_hole_eV": {"r²SCAN": 0.55, "LAK": 0.54, "HSE06": 0.58}}, {"line": "In 3d of atom 1", "is": "a metal with a share of the trapped electrons", "neighbours": "O at 2.10, 2.14 and 2.41 Å; nearest metal Zn at 2.80 Å", "from_the_defect_Å": 1.52, "in_the_perfect_film": "O at 2.08, 2.13, 2.18, 2.19, 2.25 and 2.27 Å; nearest metal In at 2.99 Å", "moved_from_there_Å": 0.87, "s_electrons_gained_in_r²SCAN": 0.24, "initial-state_shift_in_r²SCAN_eV": 0.75, "of_which_the_change_from_the_perfect_film_eV": 0.76, "shift_with_the_hole_eV": {"r²SCAN": 0.08, "LAK": 0.11, "HSE06": 0.07}}], "other_atoms_within_4_Å": {"columns": "the atom (and its neighbours), its distance from the defect in Å, its initial-state shift in r²SCAN, and the change in that from the perfect film, in eV", "rows": ["In 30 (5 O, was 6 O) 2.31 0.37 0.45", "In 44 (5 O, was 6 O) 2.39 0.09 0.40", "Zn 65 (4 O, was 5 O) 2.39 0.20 0.45", "Zn 69 (4 O, was 5 O) 2.50 0.28 0.43", "O 147 (In3Zn) 2.71 0.06 0.27", "O 77 (InZn3) 2.76 0.05 0.29", "O 143 (In3Zn) 2.96 0.46 0.08", "O 72 (In2Zn2) 2.97 0.50 0.25", "O 107 (In3Zn) 3.00 0.28 0.21", "O 132 (In5) 3.00 0.13 -0.01", "O 155 (In4, was In5) 3.26 -0.24 -0.34", "O 161 (In4) 3.44 -0.04 0.12", "O 94 (In3Ga) 3.45 0.32 0.10", "O 90 (In3Ga) 3.53 0.66 0.16", "In 11 (6 O) 3.61 -0.51 -0.08", "In 33 (6 O) 3.75 -0.23 -0.06", "In 26 (5 O) 3.97 0.23 0.15", "Ga 59 (4 O) 3.99 0.19 0.14"]}, "initial-state_shifts_in_r²SCAN_of_the_cell's_101_O": {"mean_change_from_the_perfect_film_of_the_11_within_4_Å_eV": 0.14, "greatest_eV": {"here": 0.72, "at_the_same_sites_in_the_perfect_film": 0.69}, "number_over_+0.8_eV": {"here": 0, "at_the_same_sites_in_the_perfect_film": 0}}, "mean_seconds_for_one_hole_on_16_vCPUs,_with_the_last_two_starting_from_r²SCAN's_orbitals": {"the start in PBEsol": 240, "r²SCAN": 444, "LAK": 590, "HSE06": 2624}, "run_times": ["r²SCAN ground state, with core levels and field gradients, in VASP, 2 runs (173 to 174 atoms): 421 to 996 s each on 16 vCPUs (AMD EPYC).", "single points with a core hole in r²SCAN, then LAK, then HSE06, in VASP, 2 runs (173 atoms): 3,700 to 4,098 s each on 16 vCPUs (AMD EPYC, Intel Xeon).", "LAK ground state, with core levels and field gradients, in VASP (173 atoms): 887 s on 16 vCPUs (AMD EPYC).", "HSE06 ground state, with core levels and field gradients, in VASP (173 atoms): 2,867 s on 16 vCPUs (Intel Xeon)."]}